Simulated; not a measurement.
{"formula": "YMg2Ag2", "space_group": "P-3m1", "property": "orbital make-up of the electronic states", "method": {"name": "r²SCAN, with Löwdin's projections of the states", "program": "our DFT code", "known_error": "In our tests on 61 crystals, our DFT code and VASP agreed within 0.05 eV on a centre and 1 point on a share nine times in ten, but another choice of orbitals often changes a share by 10 to 60% of itself, and typically moves a centre by 0.1 eV, or by 0.3 for an early metal's d and 0.7 for a metal's p."}, "notes": ["Our DFT code projects the states on free atoms' orbitals, made orthogonal by Löwdin's method, and our own script averages over energy, so counts and shares are approximate.", "A shell's centre is the mean energy of the middle 80% of its filled states, over all its element's atoms, and its marks are the means around their 10% and 90% points. Its count includes its share of the bonds, so a formally empty shell has one too.", "Energies are from the Fermi level, and states are counted down to −12 eV, or −17 for Y 4d. A shell may have gaps between its marks, so its centre is a mean and needn't be a level. Weight in a distant band can pull a mark far out, and the centre too.", "Densities of states are of both spins, and are converged to about 5%, except beside narrow peaks and in dips. Those at the Fermi level are averaged over about 0.1 eV, so beside a steep edge they take in its tail.", "The d shell of Y is wide enough to take in part of the neighbours' states, so its weight in the filled states and at the Fermi level can be too high."], "caution": "Some of these results are doubtful; see the notes after them.", "structure": {"cell": {"a": 4.94, "c": 5.481}, "sites": [["Y", "1a", 0, 0, 0], ["Mg", "2d", "1/3", "2/3", 0.3664], ["Ag", "2d", "1/3", "2/3", 0.859]], "relaxed_in": "r²SCAN", "starting_structure": "a calculated one from the Alexandria database"}, "values": {"filled_shells": {"Y 4d": {"electrons_per_atom": 2.5, "centre_eV": -1.8, "lower_mark_eV": -5.5, "upper_mark_eV": -0.2}, "Ag 4d": {"electrons_per_atom": 9.8, "centre_eV": -5.35, "lower_mark_eV": -5.8, "upper_mark_eV": -4.8}}, "states_at_the_fermi_level_per_eV_per_atom": 0.54, "mean_states_per_eV_per_atom_in_ranges_from_the_fermi_level": {"−1.5 to 0 eV": 0.47, "−0.3 to 0 eV": 0.62, "0 to 0.3 eV": 0.42, "0 to 1.5 eV": 0.39}, "shares_at_the_fermi_level_percent": {"Y 4d": 45, "Ag 4d": 3, "the rest": 52}, "states_at_the_fermi_level_per_eV_per_atom_of_its_element": {"Y 4d": 1.22, "Ag 4d": 0.035}}, "ground_state": {"method": "r²SCAN", "program": "our DFT code", "energy_above_hull_meV_per_atom": 93, "magnetic_order": "none"}, "notes_on_the_results": {"notes": ["Within 1.5 eV of the Fermi level the density of states, per eV and atom and averaged over about 0.1 eV, is highest (0.66) at −0.30 eV. It stays above half of that from −1.93 to +0.28 eV, which reaches beyond those 1.5 eV. Within 1.5 eV of the Fermi level it is lowest (0.24) at +0.55 eV.", "The rest of the states lies in shells that aren't named, such as most elements' outer s, or in no orbital, as between the atoms. At the Fermi level it is so large that the named shells are a poor description. Most metals' empty p shells aren't projected on, so their neighbours' counts and shares take in part of that weight."]}, "run_times": {"this_property": ["Our DFT code, r²SCAN single point with density of states (5 atoms, 448 k-points, 2,700-point k-mesh for the density of states): 33 s on 4 vCPUs (Intel Xeon)."]}}